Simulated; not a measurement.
{"material": "amorphous SiO₂/largely crystalline HfO₂ with an oxide layer of 50% Ga and 50% Nb", "family": "dipole layers between amorphous silica and largely crystalline hafnia", "design": {"dopant": "Ga", "codopant": "Nb", "share": 50}, "added_cations_1e14_per_cm2": {"Ga": 3.63, "Nb": 3.63}, "method": "Learned potentials made this structure. NEP89 quenched the two films, and PET-MAD relaxed them, and then, with every mass set to 25 u, melted the middle of the stack at 5000 K, held it at 3200 K for 4.5 ps, cooled it to 1400 K in 9 ps and then to 100 K, and relaxed it. r²SCAN at 500 eV (PAW, Γ point, dipole correction) then relaxed it for up to 12 steps, towards 0.12 eV/Å. Atoms tagged 0 stayed where the potentials put them, and those tagged 2 moved as one body. The undoped stacks' and crystalline oxides' values were calculated beforehand in the DFT code, with the same PAW files. A threshold shift is the vacuum step of a blank, which is the same stack with a layer of HfO₂, less this stack's.", "check_against_measurements": "This method missed its check: for six elements, differences between mean shifts were 0.32 V off, where 0.25 was allowed and predicting no change gives 0.44. That supports a large change's direction, and not its size. The other quantities are unchecked. No measured shift was compared for Ga. No measured shift was compared for Nb.", "limits": "There is no silicon channel, gate metal or fixed charge, and the layer was put at the interface by hand. The potentials have no explicit long-range electrostatics. PET-MAD's energies favour large dipoles more than r²SCAN's do, so it probably exaggerates differences between layers. The slab's free faces can set its gap. The melt's height is fixed by an assumed volume for each oxide, which the added thickness mostly repeats.", "note": "This is one small glass. Its step scatters from glass to glass by 0.6 to 1.2 V, depending on the layer, so only the mean of many is a prediction. A state's shares are as the DFT code divides it among the atoms, and another division would give other shares.", "zero_of_the_shifts": "The blank only adds HfO₂ to HfO₂, which should shift nothing, yet its vacuum step lies 0.26 ± 0.05 V from that of the stack with no layer, for an unknown cause. So the zero of these shifts is unsure by about that much, and those from the blank were mostly more negative than the measured ones. This layer's mean shift is negative from the blank and positive from the stack with no layer, so the calculation doesn't show which way it moves a threshold.", "threshold_shift_of_all_cells_V": {"mean": -0.053, "standard_error": 0.07, "cells": 127, "mean_from_the_stack_with_no_layer": 0.209}, "r2SCAN": {"vacuum_step_hafnia_less_silica_eV": -1.332, "slab_gap_eV": 3.712, "highest_filled_state_shares": {"O": 0.95, "Si": 0.0, "Hf": 0.04, "Ga": 0.0, "Nb": 0.0}, "lowest_empty_state_shares": {"O": 0.31, "Si": 0.0, "Hf": 0.08, "Ga": 0.0, "Nb": 0.61}, "threshold_shift_V": 0.187, "largest_force_left_eV_per_angstrom": 0.094, "dopants": {"Ga": {"effective_coordination_number": 4.0, "oxygen_bond_angstrom": 1.86, "share_of_its_oxygens_on_Si": 0.44, "share_of_its_oxygens_on_Hf": 0.5}, "Nb": {"effective_coordination_number": 4.75, "oxygen_bond_angstrom": 1.92, "share_of_its_oxygens_on_Si": 0.38, "share_of_its_oxygens_on_Hf": 0.52}}, "Si_O_Si_bridges": 41, "oxygens_on_one_Si": 14, "O_O_bonds": 0}, "structure_from_the_learned_potentials": {"cell_angstrom": [10.5, 10.5, 29.0], "elements": "O O O O O O O O O Si O O Si Si O Si Si Si O O O O O O O Si O O O O O Si O O O O O O O O O O Si Si Si O Si O O O Si O O O Si Si O O Si Si Si O Si O Si Si O O Si O Si Si O Hf O O Hf Hf Hf O O Hf Hf O O O O Hf O O O O Hf Hf Hf Hf Hf O O O O Hf Hf O O O Hf O Hf O O O Hf Hf O O Hf O O Hf O Hf O O O Hf Hf O O O O O O Hf O O O O O O O O O O Ga Ga O O O Nb O Ga Ga O Nb O Nb O O O O O O O O O Nb O", "tags": "011011101101010001010010001001110010000111001101111111010001000001001111211122121221111211221111112221122222122211212222221212211111221222121111111111111111111111111111", "positions_angstrom": [[2.528, 2.356, 7.698], [2.616, 8.412, 11.08], [7.328, 7.5, 12.089], [9.384, 2.866, 5.425], [3.383, 4.518, 11.524], [9.702, 3.32, 10.995], [8.04, 1.686, 11.954], [5.701, 1.542, 8.083], [5.655, 1.771, 10.784], [2.532, 9.411, 12.396], [9.777, 0.232, 5.694], [0.808, 5.157, 11.318], [1.121, 2.605, 8.472], [8.803, 2.081, 10.603], [4.651, 5.591, 5.155], [5.046, 5.304, 8.309], [5.757, 1.38, 6.47], [9.895, 9.902, 9.67], [10.267, 6.33, 7.51], [5.962, 1.78, 13.478], [6.161, 8.542, 7.812], [0.676, 4.146, 8.315], [6.764, 10.389, 15.475], [8.3, 8.687, 6.143], [2.06, 7.514, 8.296], [2.782, 2.344, 6.079], [3.65, 8.01, 16.252], [6.246, 7.569, 5.37], [6.214, 5.723, 7.278], [8.776, 9.163, 10.625], [0.979, 9.537, 9.612], [9.685, 4.92, 11.165], [2.756, 3.814, 5.391], [6.211, 10.37, 5.996], [7.73, 2.457, 9.45], [10.495, 1.789, 7.63], [9.468, 9.701, 8.149], [2.093, 6.323, 5.986], [4.251, 1.66, 5.857], [3.808, 9.132, 8.961], [1.698, 2.784, 10.074], [6.083, 8.708, 10.256], [6.706, 8.83, 6.316], [8.045, 3.649, 6.011], [2.332, 8.627, 9.486], [6.035, 4.459, 12.41], [3.29, 5.213, 5.974], [6.691, 10.097, 12.195], [9.839, 0.952, 10.119], [4.82, 6.649, 9.202], [4.437, 4.604, 12.799], [5.521, 3.985, 9.17], [8.73, 9.109, 14.21], [8.689, 5.341, 12.357], [1.117, 7.121, 7.024], [6.504, 1.199, 12.066], [1.428, 1.684, 5.43], [7.371, 4.934, 5.183], [9.78, 4.975, 8.277], [1.852, 3.881, 11.304], [6.162, 5.963, 5.672], [6.855, 2.518, 6.035], [9.676, 9.382, 6.578], [8.59, 4.231, 7.451], [10.389, 1.69, 5.998], [5.177, 8.245, 9.037], [3.717, 4.89, 7.504], [0.492, 8.458, 6.333], [7.374, 8.933, 15.063], [9.216, 5.479, 9.715], [6.099, 2.471, 9.356], [7.291, 8.893, 11.276], [3.545, 9.04, 23.845], [3.402, 4.183, 18.359], [7.007, 2.533, 19.84], [7.649, 5.78, 14.874], [1.796, 2.639, 23.415], [1.797, 7.888, 23.412], [1.516, 7.296, 16.418], [7.048, 6.599, 23.781], [2.257, 2.952, 19.401], [3.545, 5.224, 22.314], [5.296, 7.887, 23.413], [1.789, 8.257, 18.27], [0.749, 1.608, 17.49], [2.822, 0.306, 17.818], [7.017, 5.264, 20.164], [0.05, 10.474, 22.314], [9.009, 8.193, 18.71], [10.25, 6.576, 16.356], [0.044, 3.79, 23.838], [5.295, 9.354, 22.025], [1.83, 1.101, 19.511], [5.368, 1.209, 19.671], [5.377, 6.664, 19.66], [10.464, 10.119, 14.431], [6.806, 3.902, 18.348], [5.704, 7.94, 18.052], [0.047, 6.6, 23.781], [3.547, 1.35, 23.787], [1.797, 4.104, 22.023], [1.889, 4.053, 14.858], [3.871, 9.014, 18.004], [8.798, 9.358, 22.021], [1.798, 1.377, 21.833], [8.799, 6.629, 21.827], [8.796, 2.637, 23.408], [0.047, 9.042, 23.839], [8.667, 1.316, 19.622], [7.043, 3.788, 23.834], [5.293, 1.375, 21.827], [7.047, 1.348, 23.778], [8.698, 6.519, 19.687], [1.945, 6.772, 19.64], [5.296, 6.626, 21.829], [1.735, 1.404, 14.765], [5.294, 2.638, 23.408], [8.796, 4.107, 22.02], [8.802, 1.378, 21.825], [0.046, 5.223, 22.313], [1.799, 6.626, 21.829], [7.046, 10.472, 22.312], [0.003, 0.501, 20.119], [3.546, 3.791, 23.84], [8.307, 0.197, 18.034], [7.045, 5.224, 22.313], [3.546, 10.473, 22.318], [0.087, 5.899, 20.086], [7.11, 0.007, 20.193], [5.231, 5.226, 18.168], [3.519, 5.403, 20.151], [3.575, 0.294, 20.216], [1.799, 9.352, 22.021], [8.798, 7.89, 23.409], [4.917, 2.745, 18.487], [3.546, 6.599, 23.785], [0.046, 1.349, 23.784], [5.294, 4.105, 22.018], [3.758, 7.925, 19.739], [7.047, 9.04, 23.838], [4.324, 1.246, 15.716], [4.764, 6.056, 13.577], [5.513, 10.351, 18.212], [7.036, 7.854, 20.08], [4.36, 7.661, 14.563], [2.561, 1.447, 16.43], [1.564, 3.13, 12.754], [8.882, 2.903, 18.227], [3.805, 3.48, 13.851], [7.307, 9.074, 18.517], [3.269, 8.658, 13.583], [2.766, 1.743, 13.247], [8.493, 6.514, 16.39], [3.265, 0.397, 12.198], [9.827, 2.362, 16.629], [7.758, 8.259, 16.503], [7.023, 6.003, 13.176], [0.045, 3.757, 15.661], [6.814, 2.906, 16.432], [6.213, 7.999, 14.385], [2.769, 3.357, 16.528], [2.164, 5.749, 17.917], [8.047, 5.575, 17.909], [2.188, 5.91, 14.991], [0.924, 9.062, 15.647], [9.364, 1.167, 15.303], [6.032, 1.582, 15.361], [0.975, 9.788, 12.766]]}, "structure_after_r2SCAN": {"cell_angstrom": [10.5, 10.5, 29.0], "elements": "O O O O O O O O O Si O O Si Si O Si Si Si O O O O O O O Si O O O O O Si O O O O O O O O O O Si Si Si O Si O O O Si O O O Si Si O O Si Si Si O Si O Si Si O O Si O Si Si O Hf O O Hf Hf Hf O O Hf Hf O O O O Hf O O O O Hf Hf Hf Hf Hf O O O O Hf Hf O O O Hf O Hf O O O Hf Hf O O Hf O O Hf O Hf O O O Hf Hf O O O O O O Hf O O O O O O O O O O Ga Ga O O O Nb O Ga Ga O Nb O Nb O O O O O O O O O Nb O", "tags": "011011101101010001010010001001110010000111001101111111010001000001001111211122121221111211221111112221122222122211212222221212211111221222121111111111111111111111111111", "positions_angstrom": [[2.528, 2.356, 7.698], [2.643, 8.047, 11.001], [7.154, 7.156, 11.887], [9.384, 2.866, 5.425], [3.315, 4.146, 11.505], [9.715, 3.195, 10.871], [7.981, 1.71, 11.982], [5.701, 1.542, 8.083], [5.659, 1.585, 10.756], [2.549, 8.98, 12.347], [9.777, 0.232, 5.694], [0.805, 4.938, 11.417], [1.121, 2.605, 8.472], [8.753, 1.973, 10.602], [4.651, 5.591, 5.155], [5.046, 5.304, 8.309], [5.757, 1.38, 6.47], [9.876, 9.732, 9.693], [10.267, 6.33, 7.51], [5.896, 1.356, 13.446], [6.161, 8.542, 7.812], [0.676, 4.146, 8.315], [6.743, 9.695, 15.304], [8.3, 8.687, 6.143], [2.06, 7.514, 8.296], [2.782, 2.344, 6.079], [3.581, 7.337, 16.172], [6.246, 7.569, 5.37], [6.214, 5.723, 7.278], [8.816, 8.809, 10.552], [0.982, 9.45, 9.688], [9.69, 4.78, 11.155], [2.756, 3.814, 5.391], [6.211, 10.37, 5.996], [7.706, 2.4, 9.449], [10.495, 1.789, 7.63], [9.468, 9.701, 8.149], [2.093, 6.323, 5.986], [4.251, 1.66, 5.857], [3.788, 9.144, 8.985], [1.611, 2.588, 10.054], [6.059, 8.73, 10.241], [6.706, 8.83, 6.316], [8.045, 3.649, 6.011], [2.338, 8.558, 9.496], [5.964, 4.085, 12.286], [3.29, 5.213, 5.974], [6.948, 9.905, 12.154], [9.7, 0.74, 10.227], [4.808, 6.652, 9.186], [4.378, 4.136, 12.754], [5.515, 3.964, 9.18], [8.738, 8.368, 14.116], [8.665, 5.128, 12.33], [1.117, 7.121, 7.024], [6.544, 0.976, 12.011], [1.428, 1.684, 5.43], [7.371, 4.934, 5.183], [9.78, 4.975, 8.277], [1.763, 3.606, 11.335], [6.162, 5.963, 5.672], [6.855, 2.518, 6.035], [9.676, 9.382, 6.578], [8.59, 4.231, 7.451], [10.389, 1.69, 5.998], [5.158, 8.251, 9.029], [3.717, 4.89, 7.504], [0.492, 8.458, 6.333], [7.378, 8.247, 14.961], [9.267, 5.448, 9.738], [6.078, 2.429, 9.378], [7.318, 8.617, 11.216], [3.524, 8.092, 23.665], [3.384, 3.348, 18.21], [6.973, 1.615, 19.697], [7.52, 5.143, 14.719], [1.775, 1.691, 23.235], [1.776, 6.94, 23.232], [1.442, 6.626, 16.332], [7.027, 5.651, 23.601], [2.294, 2.052, 19.25], [3.524, 4.276, 22.134], [5.275, 6.94, 23.233], [1.726, 7.484, 18.221], [0.702, 0.858, 17.322], [2.774, -0.486, 17.602], [7.013, 4.355, 19.989], [0.029, 9.527, 22.134], [8.987, 7.332, 18.562], [10.178, 5.907, 16.223], [0.023, 2.842, 23.658], [5.274, 8.407, 21.845], [1.797, 0.218, 19.317], [5.34, 0.352, 19.499], [5.346, 5.795, 19.499], [10.434, 9.447, 14.344], [6.789, 3.048, 18.25], [5.65, 7.123, 17.937], [0.026, 5.652, 23.601], [3.526, 0.402, 23.607], [1.776, 3.156, 21.843], [1.772, 3.445, 14.801], [3.837, 8.248, 17.967], [8.778, 8.411, 21.841], [1.777, 0.429, 21.653], [8.778, 5.682, 21.647], [8.775, 1.689, 23.228], [0.026, 8.094, 23.659], [8.656, 0.424, 19.462], [7.022, 2.84, 23.654], [5.272, 0.428, 21.647], [7.026, 0.401, 23.598], [8.688, 5.63, 19.504], [1.919, 5.914, 19.493], [5.275, 5.679, 21.649], [1.681, 0.814, 14.594], [5.274, 1.69, 23.228], [8.775, 3.159, 21.84], [8.781, 0.431, 21.645], [0.025, 4.276, 22.133], [1.778, 5.678, 21.649], [7.026, 9.524, 22.132], [-0.017, -0.412, 19.934], [3.525, 2.843, 23.66], [8.284, -0.669, 17.876], [7.024, 4.276, 22.132], [3.525, 9.525, 22.138], [0.064, 4.995, 19.901], [7.074, -0.912, 20.018], [5.216, 4.379, 18.006], [3.494, 4.509, 19.988], [3.545, -0.674, 19.981], [1.778, 8.404, 21.841], [8.777, 6.942, 23.229], [4.912, 1.911, 18.333], [3.525, 5.651, 23.604], [0.026, 0.401, 23.604], [5.273, 3.157, 21.838], [3.732, 7.032, 19.625], [7.026, 8.092, 23.658], [4.295, 0.6, 15.606], [4.662, 5.551, 13.557], [5.499, 9.544, 18.02], [7.026, 6.943, 19.931], [4.287, 7.123, 14.491], [2.508, 0.714, 16.254], [1.464, 2.725, 12.711], [8.889, 2.073, 18.189], [3.75, 2.95, 13.741], [7.285, 8.207, 18.389], [3.377, 8.291, 13.515], [2.724, 1.317, 13.124], [8.426, 5.732, 16.23], [3.191, -0.018, 12.066], [9.76, 1.648, 16.516], [7.678, 7.498, 16.381], [6.912, 5.639, 13.063], [-0.048, 3.097, 15.615], [6.918, 2.126, 16.336], [6.194, 7.37, 14.238], [2.706, 2.626, 16.392], [2.163, 4.961, 17.757], [8.03, 4.732, 17.724], [2.088, 5.295, 14.867], [0.91, 8.409, 15.562], [9.312, 0.47, 15.171], [6.012, 0.889, 15.262], [0.969, 9.205, 12.701]]}, "run_times": ["melt and quench of 2 cells with the learned potential PET-MAD, 64 runs (168 atoms): 3,096 to 5,842 s each on 4 vCPUs (AMD EPYC, Intel Xeon).", "r²SCAN relaxation, 127 runs (168 atoms): 116 to 860 s each on 16 vCPUs (AMD EPYC, Intel Xeon).", "HSE06 single point, 4 runs (168 atoms): 423 to 811 s each on 16 vCPUs (AMD EPYC, Intel Xeon)."]}